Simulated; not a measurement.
{"formula": "Ba4IrCuZn2", "space_group": "P-6m2", "property": "surface energy and work function", "of": {"face": "(0 0 0 1)", "terminations": ["Ba, with IrZn at 2.06 Å beneath it as cut", "Ba, with CuZn at 2.12 Å beneath it as cut"]}, "method": {"name": "r²SCAN+rVV10 on a slab", "program": "dft", "known_error": "In our r²SCAN tests, work functions were 0.2 eV too low on average and up to 0.7 (37 faces of 16 crystals), and five elements' mean surface energies within 21% of measurement; compounds' are untested."}, "notes": ["The surface stress is rough: in our test on one face of a metal, it went from 0.8 to 1.9 N/m with the mesh and the thickness.", "Layers, chains or molecules can stay where they began, with forces under the limit, so the outer atoms' moves are unsure.", "The cut breaks no bond between nearest neighbours.", "The slab's two sides differ, so its energy and stress are their means, and any pair of numbers is in the order of the terminations.", "The slab is bare and stoichiometric. A learned potential (PET-OMat) chose its cut, and r²SCAN+rVV10 relaxed it from the crystal's own positions, with its middle held. A reconstruction may have been missed, and no other thickness was tried.", "The values leave out spin–orbit coupling."], "structure": {"cell": {"a": 4.454, "c": 16.927}, "sites": [["Ba", "2g", 0, 0, 0.3746], ["Ba", "2h", "1/3", "2/3", 0.1219], ["Ir", "1e", "2/3", "1/3", 0], ["Cu", "1f", "2/3", "1/3", 0.5], ["Zn", "1a", 0, 0, 0], ["Zn", "1d", "1/3", "2/3", 0.5]], "relaxed_in": "r²SCAN+rVV10", "starting_structure": "a calculated one from the Open Quantum Materials Database", "slab": {"atoms": 8, "thickness_A": 16.9, "surface_cell": {"a": 4.45, "b": 4.45, "gamma": 120.0}}}, "values": {"mean_surface_energy_J_per_m2": 0.27, "cleavage_energy_meV_per_A2": 34.0, "work_function_eV": [2.55, 2.57], "mean_tensile_surface_stress_averaged_over_directions_N_per_m": -0.3, "outer_atoms_move_out_from_slab_middle_A": [{"Ba": -0.04}, {"Ba": -0.04}]}, "ground_state": {"method": "r²SCAN+rVV10", "program": "dft", "energy_above_hull_meV_per_atom": 19, "magnetic_order": "none"}, "run_times": {"this_property": ["The learned potential PET-OMat, first guess at the structure, which DFT may not use (8 atoms): 11 s on 4 vCPUs (AMD EPYC).", "The learned potential PET-OMat, screening and relaxations of candidate slabs (at most 112 atoms, 14 faces): 3.0 min on 16 vCPUs (AMD EPYC).", "r²SCAN+rVV10 relaxation in a fixed cell (8 atoms, 81 k-points, cell with vacuum, 4 steps): 9 s on 16 vCPUs (Intel Xeon).", "r²SCAN+rVV10 single point (8 atoms, 169 k-points, cell with vacuum): 27 s on 4 vCPUs (Intel Xeon).", "r²SCAN+rVV10 single point (8 atoms, 676 k-points): 11 s on 16 vCPUs (Intel Xeon).", "Together these used 55 vCPU-minutes."]}}